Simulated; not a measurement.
{"formula": "Nb3AlB4", "space_group": "Pmmm", "property": "electric field gradients and quadrupole couplings", "method": {"name": "r²SCAN", "program": "dft", "known_error": "In our tests on 74 crystals, 83 quadrupole couplings of various elements lay typically 10% from the measured ones, and within 25% four times in five, though small ones can be far off."}, "notes": ["The gradients are for atoms at rest. Vzz is the tensor's principal value of largest size. A coupling is the size of eQVzz/h, for the isotope's tabulated quadrupole moment Q (Stone, IAEA, INDC(NDS)-0833, 2021). A site's number counts its element's sites in the structure's order."], "caution": "Some of these results are doubtful; see the notes after them.", "values": {"sites": {"Nb1": {"Vzz_1e21_V_per_m2": 5.94, "asymmetry": 0.41, "isotope": "93Nb", "quadrupole_coupling_size_MHz": 45.9, "highest_NQR_line_MHz": 7.55}, "Nb2": {"Vzz_1e21_V_per_m2": -2.2, "asymmetry": 0.92, "isotope": "93Nb", "quadrupole_coupling_size_MHz": 17.0, "highest_NQR_line_MHz": 2.63}, "Al": {"Vzz_1e21_V_per_m2": -0.22, "asymmetry": 0.21, "Vzz_axis": "along b", "isotope": "27Al", "quadrupole_coupling_size_MHz": 0.778, "highest_NQR_line_MHz": 0.231}, "B1": {"Vzz_1e21_V_per_m2": 0.48, "asymmetry": 0.21, "isotope": "11B", "quadrupole_coupling_size_MHz": 0.468, "highest_NQR_line_MHz": 0.236}, "B2": {"Vzz_1e21_V_per_m2": -0.27, "asymmetry": 0.44, "isotope": "11B", "quadrupole_coupling_size_MHz": 0.261, "highest_NQR_line_MHz": 0.135}}}, "structure": {"cell": {"a": 3.112, "b": 3.299, "c": 8.56}, "sites": [["Nb", "1a", 0, 0, 0], ["Nb", "2s", 0.5, 0, 0.3051], ["Al", "1g", 0, 0.5, 0.5], ["B", "2r", 0, 0.5, 0.215], ["B", "2t", 0.5, 0.5, 0.1079]], "relaxed_in": "r²SCAN", "starting_structure": "a calculated one from the Open Quantum Materials Database"}, "ground_state": {"method": "r²SCAN", "program": "dft", "energy_above_hull_meV_per_atom": 70, "magnetic_order": "none"}, "notes_on_the_results": {"notes": ["By Löwdin's projections, Al's p orbital along the axis of Vzz holds 0.76 electrons, and the two across it 0.69 each on average. These counts move charge from anions to cations, so they compare only between sites with like neighbours, and to about 0.03 electron. In our tests an imbalance of under 0.2 electron followed the gradient poorly.", "At Nb1, Nb2, B1 and B2, a coarser mesh of k-points may change the gradient by up to a quarter, or by 0.04 × 10²¹ V/m² where it is small.", "Where the asymmetry is near 1, Vzz's sign and axis say little."]}, "run_times": {"this_property": ["r²SCAN single point with electric field gradients, 2 runs (8 atoms): 6 s (2,100 k-points) and 10 s (4,522 k-points) on 16 vCPUs (AMD EPYC).", "r²SCAN single point (8 atoms, 968 k-points, spin-polarised): 19 s on 16 vCPUs (AMD EPYC).", "Together these used 9.3 vCPU-minutes."]}}